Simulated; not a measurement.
{"formula": "C6H18Cl4P2Re", "space_group": "P2_1/c", "property": "magnetic ground state among collinear orders", "method": {"name": "r²SCAN+rVV10", "program": "dft", "known_error": "On insulators without a U in our tests, it told rightly whether a magnet has a net moment or is an antiferromagnet in 124 of 135, missed measured ordered moments by 0.4 μB on average, and gave an order to 9 of 22 that really have none. Its competing phases and elements may have used any of our builds. Put on one zero, their energies agreed within 0.13 meV per atom in nine of ten, but about one magnetic run in fifty ended in another state."}, "notes": ["The moments are spins alone, and a site's is that within a sphere whose radius is about 0.4 of its atom's shortest bond.", "A label such as Cl1 counts that element's sites, in the structure's order.", "The values with spin–orbit coupling rest on a further run, with no atom moved and the spins started along c. All the others leave it out.", "Without a U, the gap in r²SCAN+rVV10 of a compound with moments on an open d shell can be several times too narrow.", "With spin–orbit coupling a gap in r²SCAN+rVV10 is usually too narrow, so it needn't be nearer the real one than the gap without.", "The magnetic orders were compared without spin–orbit coupling, which is strong on Re, and can change which is lowest."], "caution": "Some of these results are doubtful; see the notes after them.", "structure": {"cell": {"a": 6.497, "b": 8.425, "c": 13.117, "beta": 100.37}, "sites": [["Re", "2a", 0, 0, 0], ["C", "4e", 0.0027, 0.1284, 0.6344], ["C", "4e", 0.325, 0.1601, 0.2323], ["C", "4e", 0.3697, 0.1721, 0.5448], ["P", "4e", 0.1838, 0.2211, 0.1067], ["H", "4e", 0.095, 0.5922, 0.9384], ["H", "4e", 0.096, 0.6777, 0.8145], ["H", "4e", 0.089, 0.0267, 0.672], ["H", "4e", 0.2139, 0.1056, 0.2749], ["H", "4e", 0.2913, 0.1344, 0.4681], ["H", "4e", 0.3984, 0.2619, 0.2757], ["H", "4e", 0.4275, 0.0681, 0.5911], ["H", "4e", 0.4434, 0.073, 0.2217], ["H", "4e", 0.4992, 0.2499, 0.5357], ["Cl", "4e", 0.1855, 0.6951, 0.6072], ["Cl", "4e", 0.2514, 0.5044, 0.393]], "relaxed_in": "r²SCAN+rVV10", "starting_structure": "a measured one from the Crystallography Open Database"}, "values": {"magnetic_order": "ferromagnetic", "kind_of_order_is_decided_in_this_method": false, "net_moment_μB_per_formula_unit": 3.0, "magnetisation_T": 0.099, "site_moments_μB": {"Re": 1.7, "Cl1": 0.09, "Cl2": 0.1}, "with_spin_orbit": {"sizes_of_spin_moments_μB": {"Re": 1.66}, "net_spin_moment_μB_per_formula_unit": 2.94}, "without_it_on_the_same_k_points": {"sizes_of_spin_moments_μB": {"Re": 1.7}, "net_spin_moment_μB_per_formula_unit": 3.0}, "list_of_orders": [{"order": "spins opposed in all of the Re–Re pairs at 6.50 Å and none at 7.79 Å", "energy_meV_per_magnetic_atom": -0.3}, {"order": "spins opposed in all of the Re–Re pairs at 6.50 Å and half at 7.79 Å", "energy_meV_per_magnetic_atom": -0.3}, {"order": "spins opposed in all of the Re–Re pairs at 6.50 Å and all at 7.79 Å", "energy_meV_per_magnetic_atom": -0.2}, {"order": "spins opposed in none of the Re–Re pairs at 6.50 Å and half at 7.79 Å", "energy_meV_per_magnetic_atom": 0.0}, {"order": "parallel spins", "energy_meV_per_magnetic_atom": 0}]}, "ground_state": {"method": "r²SCAN+rVV10", "program": "dft", "energy_above_hull_meV_per_atom": 3}, "notes_on_the_results": {"notes": ["By their coarse meshes of k-points, the list's energies can be several meV off.", "The lowest orders that were compared lie within 1 meV per magnetic atom of each other, so in this method the crystal would order only below about 10 K, if at all, unless other pairs of spins couple more strongly.", "The magnetic order is undecided, since the lowest states are too close to rank with confidence. One of them has opposed spins and no net moment, and the values are for another.", "No state is clearly lower than this one, of those found from seven collinear starts. The list's distances and energies, per Re, are from rougher runs with fewer k-points, on the structure relaxed from parallel spins. With the full k-points, and relaxed only where that promised a gain, the best other state lies 0.3 meV per Re lower. That is so slight that parallel spins are shown by convention. The gap depends on the order: in r²SCAN+rVV10 and on the same k-points, another state, with opposed spins and no net moment, has a gap that is 0.06 eV wider. The list leaves out further states, from +0.1 up."]}}